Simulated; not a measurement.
{"formula": "La4Si2O7S3", "space_group": "I4_1/amd", "property": "point defect", "of": {"defect": "F on O's site", "site": ["O", "32i", 0.1164, 0.11, 0.044]}, "method": {"name": "r²SCAN supercell at one k-point, searched from several starting structures in PBEsol, corrected for its size, and set against HSE06's band edges", "program": "VASP 6.6.1, with our DFT code for the band edges and the permittivity, and pydefect 0.10.1 for the correction"}, "notes": ["The remaining notes are on the crystal's structure and ground state.", "The gap in r²SCAN is typically 20 to 30% too narrow, by our tests."], "caution": "Some of these results are doubtful; see the notes after them.", "values": {"host_band_gap_eV": 3.74, "stable_charges": [1, -1], "transition_levels": [{"charges": "+1/-1", "above_valence_band_eV": 3.01, "below_conduction_band_eV": 0.73}], "formation_energy_with_fermi_level_at_valence_band_top_eV": {"+1": -1.02, "-1": 5.01}, "formation_energy_with_fermi_level_in_mid_gap_eV": 0.85, "growth_for_these_energies": {"favours_the_defect": "most", "chemical_potentials_from_elements_at_0_K_eV": {"F": -4.91, "O": -4.55}, "in_equilibrium_with": ["elemental Si", "solid LaSF from the Materials Project", "solid LaSiO₃F from the Materials Project"]}}, "structure": {"origin_choice": 2, "cell": {"a": 12.159, "c": 14.443}, "sites": [["La", "16g", 0.1709, 0.4209, 0.875], ["La", "16h", 0, 0.0124, 0.3424], ["Si", "16h", 0, 0.1266, 0.0977], ["O", "8e", 0, 0.25, 0.1435], ["O", "16h", 0, 0.0264, 0.1742], ["O", "32i", 0.1164, 0.11, 0.044], ["S", "4a", 0, 0.75, 0.125], ["S", "4b", 0, 0.25, 0.375], ["S", "16f", 0.3506, 0, 0]], "relaxed_in": "r²SCAN", "starting_structure": "a measured one from the Crystallography Open Database"}, "ground_state": {"method": "r²SCAN", "program": "our DFT code", "energy_above_hull_meV_per_atom": 0, "magnetic_order": "none"}, "notes_on_the_results": {"notes": ["Charges from +1 to −1 were calculated, in a supercell of 64 atoms whose images lie 11.2 Å apart. There, at one mean-value k-point, away from Γ, VASP relaxed 13 defect structures with PBEsol, and then, with r²SCAN, the best at each charge that the defect held. A relaxation stops, often at its first step in the second functional, once it is predicted to gain under 4 meV more in the first or 8 meV in the second, and that gain is counted. One that runs out of steps may have up to 50 meV left. The size correction (after Kumagai and Oba) uses a static permittivity of 17.3 to 18.4 by axis. Of three sites it is on the one that is lowest at a charge of +1, by 0.15 and 1.06 eV in PBEsol. Its other charges were started only there, and on another site its levels may differ.", "Aligned by the mean electrostatic potential, HSE06's valence-band top lies 0.42 eV below r²SCAN's, and its conduction-band bottom 0.32 eV above r²SCAN's, whose gap is 3.01 eV with the supercell's settings. Unless it is said below, a deep level stays put while those edges move, so its depth changes by that edge's shift.", "The level (+1/−1) takes more than one electron at once (negative U), and there the charge 0 lies 0.15 eV higher with its electron self-trapped (and its self-interaction taken out).", "At a charge of +1, it has 1 Si at 1.68 Å, where O had 1 Si at 1.63 Å. At a charge of −1, it has 3 La at 2.27 to 2.50 Å, 1 Si at 2.49 Å, 1 O at 2.76 Å and 1 S at 2.76 Å, where O had 1 Si at 1.63 Å and 2 La at 2.56 to 2.66 Å, and lies 1.0 Å off the site.", "The following capture's numbers are only for information, and aren't settled, since one of its two states is never stable. At a charge of 0 the defect can capture a hole from the valence-band top, which frees 3.16 eV. The atoms then move, by 2.3 amu^½ Å in mass-weighted distance, and give 0.59 eV to phonons, so the emission peaks at 2.57 eV. Of that relaxation, 0.30 eV is the correction for the cell's size, mostly for the ions' polarisation beyond it. The motion and its forces are only those within the cell. By the forces that set off that motion, the phonons' mean energy is 35 meV, and so the Huang–Rhys factor is 17. That makes the band 0.34 eV wide at half its height in the cold, and 0.44 eV at 300 K. The two states' parabolas cross 2.8 eV up, which is the classical barrier to capture without light. Any error in HSE06's gap passes into these energies. This capture is at the level (+1/0), 3.16 eV above the valence-band top and 0.58 eV below the conduction-band bottom. That isn't among the levels above, since the state at a charge of 0 misses being stable by 0.15 eV where it comes nearest. In that state the electron traps itself. It is shared by two La, which close from 4.06 to 3.90 Å and hold 30% and 24% of its orbital.", "Much of the conduction-band bottom lies on La, whose 4f levels r²SCAN misplaces, so the defect's levels are less sure than usual.", "With the Fermi level at the valence-band top, the formation energy is 2.14 eV at a charge of 0. By these runs that charge is never stable.", "F₂ and O₂ are taken as no richer than at 1000 K and 1 bar, and all else is at 0 K. With the Fermi level less than 1.02 eV above the valence-band top its energy is below zero, so it would form until it had pushed the Fermi level back.", "Only the nearest neighbours are listed, so longer bonds may be left out. HSE06 often makes so wide a gap too narrow, by a few tenths of an eV or, in the widest, by over 2 eV, so levels may lie further from one edge or both than is given, and one just inside the true gap may be missed. The edges' error also passes into the formation energies of charged states, and of those with a shallow or localised carrier."], "on_the_method": {"known_error": "Twenty donors' levels were 0.15 eV from measured ones on average, but the seven deeper than 0.1 eV were 0.4 off and the worst 1.4; formation energies were 0.5 eV off for Schottky and Frenkel pairs, nearly all in halides, and a like calculation of neutral oxygen vacancies was 0.8 eV off."}}, "run_times": {"this_property": ["Our DFT code, r²SCAN single point (64 atoms, 2×2×2 k-mesh): 18 s on 4 vCPUs (AMD EPYC 9R45).", "Our DFT code, HSE06 single point with band energies (64 atoms, 2×2×2 k-mesh, bands at 1 k-point): 7.5 min on 32 vCPUs (Intel Xeon).", "Our DFT code, r²SCAN single point with band energies (64 atoms, 16 k-points, bands at 4 k-points): 15 s on 16 vCPUs (Intel Xeon).", "Our DFT code, r²SCAN DFPT Γ-point phonons, permittivity and Born charges with their ground state (64 atoms, 16 k-points, further k-points of its own for the field's response): 5.3 min on 16 vCPUs (AMD EPYC).", "pydefect, finite-size charge corrections, 16 runs: 1 to 4 s each on 4 vCPUs, summing to 37 s.", "Its runs, timed or not, include those on the perfect crystal, and any on an element, but not those behind its hull of competing phases."]}}